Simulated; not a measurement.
{"formula": "BaTiO3", "space_group": "P4mm", "property": "a dopant's or impurity's charge states, levels and formation energy", "of": {"defect": "Zn on Ba's site"}, "series": ["Guests on Ba's site in BaTiO3 (P4mm)", "Zn on Ba's site in different crystals"], "results": {"r²SCAN": {"method": {"name": "r²SCAN supercell at one k-point, searched from several starting structures in PBEsol, corrected for its size, and set against HSE06's band edges, with the energies of the states that are stable or nearly so from a larger supercell of 130 atoms", "program": "VASP 6.6.1 for the supercells and the alignment of the band edges, and our DFT code for the host's permittivities, gap in HSE06 and competing phases, with our own scripts for the search, the relaxations and the size correction", "known_error": "As it's run here, against 16 measured levels of s and p elements on a site (12 in Si or Ge), this method was 0.09 eV off on average, or 7% of the gap (34% at worst), where guessing mid-gap is 31% off. That passed our mark. It gave no value for 2 more. The tests of the method as it's run here weren't blind: the calculation, and our rules for which values count, were refined after results on those cases had been seen, though nothing was fitted to them. Localised holes have come out as much as 0.8 eV too deep, which for Zn in Ga₂O₃ was 108% of the measured depth. Formation energies were checked only for 8 interstitial 3d metals in Si, and were 0.43 eV (16%) from measured ones on average, and mostly too low.", "formation_energies": "They are VASP's, all raised by 0.05 eV, which is our DFT code's difference from it on single points at a charge of 0, each with its own elements. That is because VASP's PAW files here are lighter. At a charge of +4 the shifted energy still lies about 0.22 eV above our DFT code's."}, "values": {"host_band_gap_in_HSE06_eV": 3.31, "stable_charges": [1, 0], "further_charges_may_be_stable": true, "transition_levels": [{"charges": "+1/0", "rests_on": "the carrier's orbital in the distorted cell without it, which avoids self-interaction", "above_valence_band_eV": 0.58, "below_conduction_band_eV": 2.73, "kind": "hole localised at the defect"}], "formation_energy_with_fermi_level_at_valence_band_top_eV": {"+1": 0.96, "0": 1.54}, "formation_energy_with_fermi_level_in_mid_gap_eV": 1.54, "growth_for_these_energies": {"favours_the_defect": "most", "chemical_potentials_from_elements_at_0_K_eV": {"Zn": -2.18, "Ba": -5.78}, "in_equilibrium_with": ["solid ZnO from the Materials Project", "solid Ba₄Ti₁₃O₃₀ from the Materials Project"]}, "unpaired_electrons": {"+1": 1, "0": 0}}, "bader_charges": {"method": "Bader's partition of r²SCAN's density in our DFT code, on VASP's structures and spins, in units of e. They are usually much smaller than formal charges.", "by_the_cell's_charge": {"+4": {"guest": 1.42, "atom_that_it_replaces": 1.57, "nearest_neighbours": [{"element": "O", "count": 4, "mean_charge": -1.21, "in_the_perfect_crystal": -1.3}]}, "0": {"guest": 1.33, "atom_that_it_replaces": 1.57, "nearest_neighbours": [{"element": "O", "count": 4, "mean_charge": -1.32, "in_the_perfect_crystal": -1.3}]}}}, "second_code": {"method": "Our DFT code repeated the stable states in r²SCAN as single points on VASP's structures and spins, with its own PAW files and its own energies of the elements. It then searched each for a lower electronic state, with the spin free and the atoms held. The structures, the band edges, any change in a larger supercell and any hydrogen-like estimate are taken from the first calculation, so those aren't checked. For a localised carrier only the closed shell at its structure was repeated, since its energy is taken from that.", "levels_above_valence_band": {"(+1/0)": {"VASP_eV": 0.58, "dft_eV": 0.66, "difference_as_percent_of_the_gap": 2.4}}, "formation_energy_from_the_elements_in_mid_gap": {"VASP_eV": 5.08, "dft_eV": 5.14, "difference_as_percent": 1.1}, "search_by_charge": {"+4": "It found no state more than 0.05 eV lower.", "0": "It found no state more than 0.05 eV lower."}}}, "HSE06": {"method": {"name": "HSE06 supercell at one k-point, with the atoms relaxed from where r²SCAN left them after a search in PBEsol, and also from where the other hybrid did, and corrected for its size, with r²SCAN's changes of energy in a larger supercell of 130 atoms", "program": "Our DFT code, after the semilocal runs in VASP 6.6.1, with our own scripts for the search, the relaxations and the size correction", "known_error": "As it's run here, against 18 measured levels of s and p elements on a site (13 in Si or Ge), this method was 0.08 eV off on average, or 9% of the gap (36% at worst), and mostly too high, where guessing mid-gap is 32% off. That passed our mark. The tests of the method as it's run here weren't blind: the calculation, and our rules for which values count, were refined after results on those cases had been seen, though nothing was fitted to them. It usually binds a localised hole less deeply than the study in r²SCAN does."}, "values": {"host_band_gap_eV": 3.35, "stable_charges": [4, 3, 2, 0], "transition_levels": [{"charges": "+4/+3", "above_valence_band_eV": 0.21, "below_conduction_band_eV": 3.13}, {"charges": "+3/+2", "above_valence_band_eV": 0.6}, {"charges": "+2/0", "above_valence_band_eV": 0.61, "below_conduction_band_eV": 2.74}], "further_charges_may_be_stable": true}}, "DD-RSH-CAM": {"method": {"name": "DD-RSH-CAM supercell at one k-point, with the atoms relaxed from where r²SCAN left them after a search in PBEsol, and also from where the other hybrid did, and corrected for its size, with r²SCAN's changes of energy in a larger supercell of 130 atoms", "program": "Our DFT code, after the semilocal runs in VASP 6.6.1, with our own scripts for the search, the relaxations and the size correction", "known_error": "As it's run here, against 16 measured levels of s and p elements on a site (13 in Si or Ge), this method was 0.10 eV off on average, or 10% of the gap (42% at worst), and mostly too high, where guessing mid-gap is 31% off. That passed our mark. It gave no value for 2 more. The tests of the method as it's run here weren't blind: the calculation, and our rules for which values count, were refined after results on those cases had been seen, though nothing was fitted to them. Localised holes have come out over 1 eV too deep, which for Li in MgO is over 150% of the measured depth."}, "values": {"host_band_gap_eV": 4.31, "stable_charges": [4, 3, 0], "further_charges_may_be_stable": true, "transition_levels": [{"charges": "+4/+3", "above_valence_band_eV": 0.91, "below_conduction_band_eV": 3.41}, {"charges": "+3/0", "above_valence_band_eV": 1.17, "below_conduction_band_eV": 3.14}]}}}, "formation_energy_from_the_elements_in_mid_gap": {"about": "The guest comes from its element at 0 K, and any atom that it replaces returns to its own, so no compound limits their chemical potentials. The Fermi level is in the middle of HSE06's gap, and each method has its own lowest charge there. The elements have r²SCAN's structures and magnetic orders in each method, but for weak moments and moves worth under 0.05 eV, and any change that r²SCAN found in a larger supercell is added in each. Unless it's noted otherwise, the r²SCAN and rev-vdW-DF2 values are VASP's, shifted by our DFT code's difference from it on single points in r²SCAN. The HSE06 value comes from the same code and supercells as its levels, with no dispersion forces. The rev-vdW-DF2 value comes from single points in VASP on r²SCAN's structures and spins, at each charge within 0.5 eV of the lowest in r²SCAN. HSE06's and rev-vdW-DF2's formation energies haven't been checked against measurements.", "r²SCAN": {"program": "VASP, shifted towards our DFT code", "charge": 0, "energy_eV": 5.14}, "HSE06": {"program": "our DFT code", "charge": 0, "energy_eV": 4.69, "by_charge_with_fermi_level_at_valence_band_top_eV": {"+4": 2.66, "+3": 2.87, "+2": 3.47, "0": 4.69}}, "rev-vdW-DF2": {"program": "VASP, shifted towards our DFT code", "charge": 0, "energy_eV": 5.28}, "agreement": {"on_the_sign": "they agree", "spread_eV": 0.59, "spread_as_percent_of_the_mean_size": 12}}, "explaining_quantities": {"about": "These are for the first supercell, and the charges that came out stable, except those whose energy is only an estimate. Each functional relaxes from the last one's structure, and stops once it's predicted to gain under 8 meV more (16 in r²SCAN, after its first step), so distances may be a few hundredths of an Å off its own minimum, or still the last one's. One k-point can split bonds that should be equal, by as much as 6% for a soft centre in a narrow gap, and so a splitting of that size doesn't show a real distortion. A guest's move off its site may be false too. Orbitals are Kohn–Sham ones at the supercell's one k-point, which misses the band edges, and count from that functional's own valence-band top with no correction for the cell's charge, so they aren't transition levels. The nearest atoms needn't all be bonded.", "host_band_edges_on_r²SCAN's_structure_with_the_mean_potentials_aligned": {"r²SCAN": {"valence_band_top_eV": 0.0, "conduction_band_bottom_eV": 2.18}, "HSE06": {"valence_band_top_eV": -0.72, "conduction_band_bottom_eV": 2.58}}, "r²SCAN": {"moments_and_shares": "within VASP's atomic spheres", "nearest_atoms_of_the_replaced_atom_Å": {"O": [2.8, 2.8, 2.81, 2.81, 2.81, 2.81, 2.81, 2.81, 2.91, 2.91, 2.92, 2.92]}, "by_charge": {"+4": {"is_settled": false, "nearest_atoms_Å": {"O": [1.99, 1.99, 2.03, 2.05, 2.54, 3.08, 3.11], "Ti": [3.02, 3.02, 3.09, 3.1], "Ba": [3.14]}, "guest_off_its_site_Å": 1.09, "largest_move_of_a_host_atom_Å": 1.58, "the_cell's_moment_μB": 2, "moment_on_the_guest_μB": 0.07, "highest_filled_orbital": {"eV": -0.36, "percent_on_the_guest": 1}, "lowest_empty_orbital": {"eV": 0.01, "percent_on_the_guest": 12}}, "+1": {"nearest_atoms_Å": {"O": [1.92, 1.93, 1.93, 1.93, 3.19, 3.21, 3.22], "Ba": [2.97], "Ti": [3.01, 3.01, 3.02, 3.02]}, "guest_off_its_site_Å": 1.33, "largest_move_of_a_host_atom_Å": 0.19, "percent_of_the_trapped_carrier_on_the_guest": 29}, "0": {"nearest_atoms_Å": {"O": [2.03, 2.05, 2.05, 2.06, 3.08, 3.1, 3.11], "Ti": [3.02, 3.02, 3.03, 3.04], "Ba": [3.1]}, "guest_off_its_site_Å": 1.13, "largest_move_of_a_host_atom_Å": 0.12, "the_cell's_moment_μB": 0, "highest_filled_orbital": {"eV": -0.2, "percent_on_the_guest": 10}, "lowest_empty_orbital": {"eV": 2.53, "percent_on_the_guest": 0}}}}, "HSE06": {"moments_and_shares": "Hirshfeld's and Voronoi's, in our DFT code", "nearest_atoms_of_the_replaced_atom_Å": {"O": [2.78, 2.79, 2.79, 2.79, 2.81, 2.81, 2.82, 2.82, 2.93, 2.93, 2.93, 2.94]}, "by_charge": {"+4": {"nearest_atoms_Å": {"O": [1.95, 1.95, 2.04, 2.08, 2.65, 3.08, 3.12, 3.18], "Ti": [2.98, 3.05, 3.09], "Ba": [3.13]}, "guest_off_its_site_Å": 1.1, "largest_move_of_a_host_atom_Å": 1.58, "the_cell's_moment_μB": 2, "moment_on_the_guest_μB": 0.05, "highest_filled_orbital": {"eV": -0.41, "percent_on_the_guest": 0}, "lowest_empty_orbital": {"eV": 1.12, "percent_on_the_guest": 7}}, "+3": {"nearest_atoms_Å": {"O": [2.0, 2.02, 2.09, 2.12, 2.59, 3.09, 3.16], "Ti": [2.96, 2.99, 3.09, 3.09], "Ba": [3.12]}, "guest_off_its_site_Å": 1.1, "largest_move_of_a_host_atom_Å": 1.59, "the_cell's_moment_μB": 1, "moment_on_the_guest_μB": 0.0, "highest_filled_orbital": {"eV": -0.15, "percent_on_the_guest": 6}, "lowest_empty_orbital": {"eV": 1.86, "percent_on_the_guest": 1}}, "+2": {"nearest_atoms_Å": {"O": [2.01, 2.05, 2.08, 2.23, 2.52, 2.88, 3.17, 3.26, 3.28], "Ti": [2.93, 3.01, 3.23]}, "guest_off_its_site_Å": 0.91, "largest_move_of_a_host_atom_Å": 1.41, "the_cell's_moment_μB": 0, "highest_filled_orbital": {"eV": -0.23, "percent_on_the_guest": 2}, "lowest_empty_orbital": {"eV": 3.93, "percent_on_the_guest": 0}}, "0": {"nearest_atoms_Å": {"O": [2.02, 2.04, 2.04, 2.05, 3.12, 3.14, 3.15], "Ti": [3.01, 3.02, 3.03, 3.04], "Ba": [3.07]}, "guest_off_its_site_Å": 1.17, "largest_move_of_a_host_atom_Å": 0.14, "the_cell's_moment_μB": 0, "highest_filled_orbital": {"eV": -0.2, "percent_on_the_guest": 6}, "lowest_empty_orbital": {"eV": 3.78, "percent_on_the_guest": 0}}}}, "DD-RSH-CAM": {"moments_and_shares": "Hirshfeld's and Voronoi's, in our DFT code", "nearest_atoms_of_the_replaced_atom_Å": {"O": [2.78, 2.79, 2.79, 2.79, 2.81, 2.82, 2.82, 2.82, 2.93, 2.93, 2.93, 2.94]}, "by_charge": {"+4": {"nearest_atoms_Å": {"O": [1.96, 1.97, 2.05, 2.39, 2.62, 2.9, 2.95, 3.21], "Ti": [2.96, 3.07, 3.2], "Ba": [3.25]}, "guest_off_its_site_Å": 0.96, "largest_move_of_a_host_atom_Å": 1.58, "the_cell's_moment_μB": 2, "moment_on_the_guest_μB": 0.0, "highest_filled_orbital": {"eV": -0.4, "percent_on_the_guest": 0}, "lowest_empty_orbital": {"eV": 2.87, "percent_on_the_guest": 2}}, "+3": {"nearest_atoms_Å": {"O": [2.01, 2.03, 2.07, 2.09, 2.68, 3.09, 3.17], "Ti": [2.96, 2.99, 3.07, 3.09], "Ba": [3.11]}, "guest_off_its_site_Å": 1.11, "largest_move_of_a_host_atom_Å": 1.58, "the_cell's_moment_μB": 1, "moment_on_the_guest_μB": 0.0, "highest_filled_orbital": {"eV": -0.23, "percent_on_the_guest": 3}, "lowest_empty_orbital": {"eV": 2.98, "percent_on_the_guest": 1}}, "0": {"nearest_atoms_Å": {"O": [2.02, 2.03, 2.04, 2.04, 3.13, 3.15, 3.16], "Ti": [3.01, 3.01, 3.02, 3.04], "Ba": [3.08]}, "guest_off_its_site_Å": 1.18, "largest_move_of_a_host_atom_Å": 0.14, "the_cell's_moment_μB": 0, "highest_filled_orbital": {"eV": -0.24, "percent_on_the_guest": 3}, "lowest_empty_orbital": {"eV": 4.77, "percent_on_the_guest": 0}}}}}, "structure": {"host": {"relaxed_in": "r²SCAN", "relaxed_by": "our DFT code", "cell": {"a": 3.972, "c": 4.113}, "sites": [["Ba", "1a", 0, 0, 0], ["Ti", "1b", 0.5, 0.5, 0.4818], ["O", "1b", 0.5, 0.5, 0.0394], ["O", "2c", 0.5, 0, 0.5223]], "starting_structure": "a measured one from the Crystallography Open Database"}, "defect_in_r²SCAN": {"supercell_vectors_Å": [[-3.972, -7.944, -4.113], [3.972, -7.944, 4.113], [-7.944, 3.972, 4.113]], "the_16_nearest_atoms_from_the_guest_by_charge_Å": {"+4, not settled": [["O", -1.86, 0.04, -0.69], ["O", 1.85, -0.01, -0.74], ["O", -0.05, 1.88, -0.77], ["O", -0.01, -1.89, -0.79], ["O", -0.77, 1.35, 2.01], ["Ti", 2.04, 2.0, -0.99], ["Ti", 1.96, -2.07, -1.01], ["O", -2.0, -2.02, 1.2], ["Ti", -2.05, -2.09, -1.0], ["Ti", -2.06, 1.99, -1.19], ["O", 2.02, 2.0, 1.25], ["Ba", 0.03, -0.02, -3.14], ["O", 2.01, -2.06, 1.25], ["O", -0.03, 1.84, 3.12], ["O", 0.0, -2.04, 3.23], ["O", 2.03, -0.04, 3.24]], "+1": [["O", -1.85, 0.01, -0.52], ["O", 0.0, -1.86, -0.53], ["O", 1.86, 0.0, -0.51], ["O", 0.0, 1.86, -0.52], ["Ba", 0.02, 0.02, -2.97], ["Ti", 2.05, 2.06, -0.77], ["Ti", -2.04, -2.06, -0.79], ["Ti", 2.08, -2.05, -0.78], ["Ti", -2.06, 2.06, -0.79], ["O", -2.01, -2.01, 1.45], ["O", 2.02, -2.02, 1.47], ["O", -2.02, 2.03, 1.47], ["O", 2.03, 2.03, 1.47], ["O", 1.98, 1.98, -2.59], ["O", 1.98, -1.96, -2.61], ["O", -1.96, -1.96, -2.63]], "0": [["O", -1.89, 0.01, -0.76], ["O", 1.91, 0.0, -0.76], ["O", 0.01, -1.9, -0.78], ["O", 0.01, 1.91, -0.77], ["Ti", 2.01, 2.03, -0.97], ["Ti", -2.01, -2.03, -0.99], ["Ti", 2.04, -2.01, -0.98], ["Ti", -2.03, 2.04, -0.99], ["O", -1.99, -1.99, 1.26], ["Ba", 0.01, 0.02, -3.1], ["O", 2.0, -2.0, 1.27], ["O", -2.0, 2.01, 1.27], ["O", 2.01, 2.01, 1.27], ["O", -2.0, 0.02, 3.29], ["O", 0.01, -2.0, 3.29], ["O", 0.01, 2.02, 3.28]]}}}, "notes": {"on all the methods": ["By its imaginary polar vibration the perfect crystal would distort at 0 K, and these numbers are for the undistorted form.", "Charges from +4 to −2 were calculated, in a supercell of 60 atoms whose images lie 9.8 Å apart. There, at one mean-value k-point, away from Γ, VASP relaxed 110 defect structures with PBEsol, and then, with r²SCAN, the best at each charge that the defect held. A relaxation stops, often at its first step in the second functional, once it is predicted to gain under 4 meV more in the first or 8 meV in the second (16 after its first step), and that gain is counted. One that runs out of steps may have up to 50 meV left. The size correction (after Kumagai and Oba) uses a static permittivity taken as 21 to over 200 by axis. In our DFT code's perturbation theory with r²SCAN a polar vibration is imaginary, at 130i cm⁻¹, so the crystal has no static permittivity of its own, and that vibration is taken as real and very soft. Of the structures in PBEsol, 60 began from random distortions, at charges of +4, +3, +2, +1 and 0, and 44 of these came to no usable end. Where PBEsol left other forms near the best there, the lowest few were relaxed in r²SCAN too. Last, seven in PBEsol began from the best structure of a nearby charge. That stage found no clearly lower state that is counted.", "An electron that might trap itself beside it wasn't sought.", "Only the nearest neighbours are listed, so longer bonds may be left out.", "Every value leaves out spin–orbit coupling, which in r²SCAN hardly changes the host's gap.", "The host was relaxed with its symmetry kept. On a coarser k-mesh that both codes took, VASP's gap with the supercell's PAW files differs from our DFT code's in HSE06 by −0.095 eV (−2.9%), and in DD-RSH-CAM by −0.104 eV (−2.4%). The conduction-band bottom is set by our DFT code's gap, so depths below it from VASP's cells would change by as much against VASP's own.", "DD-RSH-CAM's share of exact exchange comes from the electronic permittivity in r²SCAN, and wasn't made self-consistent. Fitted to the screening in the random-phase approximation on r²SCAN's bands, its inverse range is 1.45 Å⁻¹.", "The search can still miss a lower structure. In 91 settled defects of a random sample, twelve further random starting structures at each charge that they held lowered the least energy at some Fermi level by over 0.1 eV in 11, in r²SCAN's first supercell. The median of those falls was 0.4 eV (17% of the gap), and the largest 1.9 eV. Counting unstable charges too, 27 of 424 states fell by over 0.1 eV. This record's values include no such further random structures.", "To scale any error here, 0.1 eV is 3% of this crystal's gap in HSE06. The tests and other runs of ours that the methods' notes cite mostly used earlier builds of the programs."], "on r²SCAN": ["Aligned by the mean electrostatic potential, HSE06's valence-band top lies 0.73 eV below r²SCAN's, and its conduction-band bottom 0.40 eV above r²SCAN's, whose gap is 2.18 eV with the supercell's settings. Unless it is said below, a deep level stays put while those edges move, so its depth changes by that edge's shift.", "With r²SCAN, VASP also relaxed the states that are stable or nearly so in a larger supercell, of 130 atoms whose images lie 12.6 Å apart, and corrected them likewise. That changed their energies by −0.04 eV at +4, 0.00 eV at +3, −0.03 eV at +2, −0.09 eV at +1 with the hole trapped and −0.03 eV at 0. One more state was run in that cell, but at a charge of +1 in a form that isn't r²SCAN's stable one, a carrier that was held in the first cell didn't stay localised there by our test, which can be too strict, so its energy is less sure. The results include those changes, while the structures and the relaxation that follows a capture are the first cell's. Any other charge takes the change of the nearest one that was repeated without a trapped carrier. Counting from the valence-band top, the first cell alone gave (+4/0) at 0.57 eV. Not all of that is settled.", "At the level (+1/0) the hole is localised on and around one Zn (one with 4 O neighbours). Its energy is taken from the orbital that it empties, in the distorted cell with that orbital filled, since r²SCAN would spread it out, and moves with the valence-band top from r²SCAN to HSE06. It isn't clear whether one of its orbitals shifts with a band edge from r²SCAN to HSE06, which leaves its level (+4/+1) unsettled.", "At a charge of 0, it has 4 O at 2.05 Å, where Ba had 12 O at 2.79 to 2.93 Å (of which 8 O are now 3.08 to 3.86 Å away), and lies 1.1 Å off the site. At a charge of +4, with two unpaired electrons and 52% of the atoms' spin on four O, it has 5 O at 1.99 to 2.54 Å, where Ba had 12 O at 2.79 to 2.93 Å (of which 7 O are now 3.08 to 3.88 Å away), and lies 1.1 Å off the site, and one O atom has moved 1.6 Å towards the defect's site, and two O have formed a bond of 1.42 Å. At a charge of +1 the defect has the localised hole. 29% of its orbital is on one Zn, with 60% in all on four O nearby. The Zn's 4 bonds to O, of 2.05 Å, shorten by 0.12 Å. The Zn moves 0.25 Å relative to those neighbours.", "At a charge of +4 the defect can capture an electron from the conduction-band bottom, which frees 2.66 eV. Its luminescence isn't settled, since its level (+4/+3) turns on whether one of its orbitals moves with a band edge, which is in doubt, so these numbers are only for information. The atoms then move, by 1.4 amu^½ Å in mass-weighted distance, and give 0.51 eV to phonons, so the emission peaks at 2.14 eV. Of that relaxation, 0.27 eV is the correction for the cell's size, mostly for the ions' polarisation beyond it. The motion and its forces are only those within the cell. By the forces that set off that motion, the phonons' mean energy is 59 meV, and so the Huang–Rhys factor is 8.8. That makes the band 0.41 eV wide at half its height in the cold, and 0.45 eV at 300 K. The two states' parabolas cross 2.2 eV up, which is the classical barrier to capture without light. Any error in HSE06's gap passes into these energies. This capture is at the level (+4/+3), 0.65 eV above the valence-band top and 2.66 eV below the conduction-band bottom. That isn't among the levels above, since the state at a charge of +3 misses being stable by 0.09 eV where it comes nearest. In that state, with one unpaired electron and 79% of the atoms' spin on three O, it has 5 O at 2.03 to 2.39 Å, where Ba had 12 O at 2.79 to 2.93 Å (of which 7 O are now 3.04 to 3.79 Å away), and lies 1.0 Å off the site, and one O atom has moved 1.6 Å towards the defect's site, and two O have formed a bond of 1.40 Å.", "The energy at a charge of +4 turns on whether one of its orbitals shifts with a band edge from r²SCAN to HSE06, so neither that nor its levels are settled. By this method a hole also traps itself in the perfect crystal, by perhaps 0.20 eV, so no more than the rest of its depth binds it to the defect. Whether a charge more positive than +1 is stable isn't known, since that turns on an energy that this method can't give.", "These numbers aren't settled, and are only for information. With the Fermi level at the valence-band top, the formation energy came out at −0.73 eV at a charge of +4, −0.08 eV at +3 and 0.49 eV at +2. Counted from the valence-band top, the runs put the level (+4/+1) at 0.56 eV.", "O₂ is taken as no richer than at 1000 K and 1 bar, and all else is at 0 K.", "In GaN, two holes that spread as far over their neighbours as this one still came out about 0.2 eV too deep, or 6% of its gap, in the larger supercell. In such a compound of Ti, HSE06's gap may be too wide as well as too narrow, and the levels' depths err with it. The edges' error also passes into the formation energies of charged states, and of those with a shallow or localised carrier.", "The chemical potentials rest on energies at 0 K in r²SCAN, by our DFT code, of the elements, the host and any competing phases, each relaxed within its symmetry and searched for lower magnetic states in small cells. Those phases were picked from lists of known and predicted crystals by earlier calculations and learned potentials' estimates, so one may have been missed. Unmeasured cells that seem to be only the host with a little of the guest weren't counted.", "The formation energy depends only on the difference between the two chemical potentials, and other pairs may give the same.", "Between the charges +4 and 0 this Zn's Bader charge changes by only 0.09 e, so the carriers that make that difference probably lie mostly on the host's atoms."], "on HSE06": ["Our DFT code then relaxed the perfect cell and eight of the defect's structures in HSE06, on the same lattice. The perfect cell's atoms moved by up to 0.03 Å, which gained 0.16 eV, and the defect's structures were given the same moves beforehand. The valence-band top and the gap of 3.35 eV are HSE06's by our DFT code for the crystal's own cell, whose atoms were relaxed likewise, but on a k-mesh and with its symmetry kept. That widened the gap by 0.04 eV.", "At each structure's end our DFT code searched for a lower electronic state, with the net spin free. The atoms were held in that search, so it can miss a state that is lower only once they have moved. For the states that count it found none more than 0.03 eV lower.", "At a charge of +4 the defect was also relaxed from the structure and spin that it has in DD-RSH-CAM, which gave no clearly lower state that it holds tightly. At a charge of +1 the defect was also relaxed from the structure and spin that it has in DD-RSH-CAM, which gave no clearly lower state that it holds tightly.", "With r²SCAN, VASP also relaxed the states that are stable or nearly so in a larger supercell, of 130 atoms whose images lie 12.6 Å apart, and corrected them likewise. That changed their energies by −0.04 eV at +4, 0.00 eV at +3, −0.03 eV at +2, −0.09 eV at +1 and −0.03 eV at 0. One more state was run in that cell, but at a charge of +1 in a form that isn't r²SCAN's stable one, a carrier that was held in the first cell didn't stay localised there by our test, which can be too strict, so its energy is less sure. HSE06 wasn't run in that cell, and its energies at those charges are given the same changes. Any other charge takes the change of the nearest one that was repeated without a trapped carrier. Where its own hole is spread and not trapped, that state takes the change of the one without it.", "It takes more than one electron at once (negative U), and there the charge +1 lies 0.34 eV higher. No negative state was found to be stable in the gap.", "Counting from the valence-band top, the study from r²SCAN's energies, in HSE06's gap of 3.31 eV on r²SCAN's structure, has (+4/+1) at 0.56 eV; (+1/0) at 0.58 eV. That study's energy at a charge of +1 isn't plain r²SCAN's, whose self-interaction tends to spread a carrier. The trapped hole's energy is taken from its orbital, as calculated in the same structure without that carrier. Not all of that study's levels are settled.", "At a charge of 0, it has 4 O at 2.04 Å, where Ba had 12 O at 2.78 to 2.94 Å (of which 8 O are now 3.12 to 3.92 Å away), and lies 1.2 Å off the site. At a charge of +2, it has 6 O at 2.01 to 2.88 Å, where Ba had 12 O at 2.78 to 2.94 Å (of which 6 O are now 3.17 to 3.81 Å away), and lies 0.9 Å off the site, and one O atom has moved 1.4 Å towards the defect's site, and two O have formed a bond of 1.45 Å. At a charge of +3, with one unpaired electron and 89% of the atoms' spin on two O, it has 5 O at 2.00 to 2.59 Å, where Ba had 12 O at 2.78 to 2.94 Å (of which 7 O are now 3.09 to 3.96 Å away), and lies 1.1 Å off the site, and one O atom has moved 1.6 Å towards the defect's site, and two O have formed a bond of 1.30 Å. At a charge of +4, with two unpaired electrons and 80% of the atoms' spin on four O, it has 5 O at 1.95 to 2.65 Å, where Ba had 12 O at 2.78 to 2.94 Å (of which 7 O are now 3.08 to 3.96 Å away), and lies 1.1 Å off the site, and one O atom has moved 1.6 Å off its site, and two O have formed a bond of 1.31 Å.", "The defect's own relaxation in HSE06 gained 0.36 eV at +4, 0.28 eV at +3, 0.12 eV at +2, 0.08 eV at +1 and 0.03 eV at 0. With self-interaction taken out, the study in r²SCAN traps a hole 0.58 eV from the valence-band top, at a charge of +1. Methods can differ by half an eV or more on such a carrier, even on one structure.", "The following capture's numbers are only for information, and aren't settled, since one of its two states isn't counted as stable. At a charge of +2 the defect can capture an electron from the conduction-band bottom, which frees 2.40 eV. Its luminescence isn't settled, since with the atoms held the charge of +1 didn't stay on the defect, so these numbers are only for information. By the forces that set off that motion, the phonons' mean energy is 27 meV, and so the Huang–Rhys factor is 103. The two states' parabolas cross 0.01 eV up, which is the classical barrier to capture without light. Any error in HSE06's gap passes into these energies. This capture is at the level (+2/+1), 0.95 eV above the valence-band top and 2.40 eV below the conduction-band bottom. That isn't among the levels above, since the state at a charge of +1 misses being stable by 0.34 eV where it comes nearest. In that state, with one unpaired electron and 85% of the atoms' spin on four O and one Zn, it has 4 O at 1.94 Å, where Ba had 12 O at 2.78 to 2.94 Å (of which 8 O are now 3.21 to 4.01 Å away), and lies 1.3 Å off the site.", "That near the valence-band top, and at so high a charge, (+4/+3) may not lie in the gap at all, given the error of the correction for the cell's size.", "In the study in r²SCAN, but for the move of the valence-band top to HSE06's, the last hole at a charge of +4, +3 and +2 is bound hardly more deeply, if at all, than one that traps itself in the perfect crystal, which gains perhaps 0.20 eV with its self-interaction avoided. So it may belong or pass to the host, and those charges may not be stable. In such a compound of Ti, HSE06's gap may be too wide as well as too narrow, and the levels' depths err with it.", "The search didn't go past a charge of +4, at which two O are bonded to each other. Such a state can often take a further hole, so a higher charge may be stable.", "The search can miss holes that are trapped on separate anions, and the hybrid was given a further start for them only where its notes say so, on one choice of atoms. So a state with several holes may lie lower than any here, by some tenths of an eV or more, which would move or add levels on the valence band's side.", "At a charge of +4, +3 or +2, some of the holes are in a bond between the host's own O atoms. In HSE06 the lowest such bond that we found in the perfect crystal, calculated likewise, has its own level (+2/0) 0.46 eV above the valence-band top. To move two of the defect's holes into one far away would cost 0.62 eV at +3 and 0.29 eV at +2.", "This Zn has no valence electron left to give once the defect's charge is 0, so at +2 the further holes are on the host's atoms."], "on DD-RSH-CAM": ["Our DFT code then relaxed the perfect cell and eight of the defect's structures in DD-RSH-CAM, on the same lattice. The perfect cell's atoms moved by up to 0.04 Å, which gained 0.24 eV, and the defect's structures were given the same moves beforehand. The valence-band top and the gap of 4.31 eV are DD-RSH-CAM's by our DFT code for the crystal's own cell, whose atoms were relaxed likewise, but on a k-mesh and with its symmetry kept. That widened the gap by 0.05 eV. DD-RSH-CAM's share of exact exchange falls from 100% at short range to 18% at long range, which is the inverse of the crystal's electronic permittivity, and is half way between at 0.3 Å. Where a band edge is made of d levels whose shell isn't full, DD-RSH-CAM's gap can be far too wide: by 1 to 3 eV in the monoxides from MnO to NiO (Liu et al., 2020, J. Phys.: Condens. Matter 32, 015502). In our tests it is 0.7 eV too wide in TiO₂, whose shell is empty, and in LiCoO₂, whose cobalt has no moment, it is 6.5 eV where HSE06 gives 4.2.", "At each structure's end our DFT code searched for a lower electronic state, with the net spin free. The atoms were held in that search, so it can miss a state that is lower only once they have moved. For the states that count it found none more than 0.03 eV lower.", "At a charge of +4 the defect was also relaxed from the structure and spin that it has in HSE06, which gave no clearly lower state that it holds tightly. At a charge of +1 the defect was also relaxed from the structure and spin that it has in HSE06, which gave no clearly lower state that it holds tightly.", "With r²SCAN, VASP also relaxed the states that are stable or nearly so in a larger supercell, of 130 atoms whose images lie 12.6 Å apart, and corrected them likewise. That changed their energies by −0.04 eV at +4, 0.00 eV at +3, −0.03 eV at +2, −0.09 eV at +1 and −0.03 eV at 0. One more state was run in that cell, but at a charge of +1 in a form that isn't r²SCAN's stable one, a carrier that was held in the first cell didn't stay localised there by our test, which can be too strict, so its energy is less sure. DD-RSH-CAM wasn't run in that cell, and its energies at those charges are given the same changes. Any other charge takes the change of the nearest one that was repeated without a trapped carrier. Where its own hole is spread and not trapped, that state takes the change of the one without it.", "As the Fermi level rises through the gap, the defect's charge goes from +4 to +3, then 0. (+4/+3) lies 0.91 eV above the valence-band top and 3.41 eV below the conduction-band bottom. (+3/0) lies 1.17 eV above the valence-band top and 3.14 eV below the conduction-band bottom. It takes more than one electron at once (negative U), and there the charge +2 lies 0.02 eV higher and +1 lies 0.36 eV higher. No negative state was found to be stable in the gap.", "Counting from the valence-band top, the study from r²SCAN's energies, in HSE06's gap of 3.3 eV, has (+4/+1) at 0.56 eV; (+1/0) at 0.58 eV. That puts (+4/+1) 2.74 eV and (+1/0) 2.73 eV below HSE06's conduction-band bottom. That study's energy at a charge of +1 isn't plain r²SCAN's, whose self-interaction tends to spread a carrier. The trapped hole's energy is taken from its orbital, as calculated in the same structure without that carrier. Not all of that study's levels are settled.", "At a charge of 0, it has 4 O at 2.03 Å, where Ba had 12 O at 2.77 to 2.95 Å (of which 8 O are now 3.13 to 3.92 Å away), and lies 1.2 Å off the site. At a charge of +3, with one unpaired electron and 91% of the atoms' spin on two O, it has 5 O at 2.01 to 2.68 Å, where Ba had 12 O at 2.77 to 2.95 Å (of which 7 O are now 3.09 to 3.96 Å away), and lies 1.1 Å off the site, and one O atom has moved 1.6 Å off its site, and two O have formed a bond of 1.29 Å. At a charge of +4, with two unpaired electrons and 82% of the atoms' spin on three O, it has 7 O at 1.96 to 2.95 Å, where Ba had 12 O at 2.77 to 2.95 Å (of which 5 O are now 3.21 to 3.84 Å away), and lies 1.0 Å off the site, and one O atom has moved 1.6 Å off its site, and two O have formed a bond of 1.29 Å.", "The defect's own relaxation in DD-RSH-CAM gained 0.78 eV at +4, 0.43 eV at +3, 0.18 eV at +2, 0.35 eV at +1 and 0.03 eV at 0. With self-interaction taken out, the study in r²SCAN traps a hole 0.58 eV from the valence-band top, at a charge of +1. Methods can differ by half an eV or more on such a carrier, even on one structure.", "The following capture's numbers are only for information, and aren't settled, since one of its two states isn't counted as stable. At a charge of +3 the defect can capture an electron from the conduction-band bottom, which frees 3.13 eV. The atoms then move, by 3.8 amu^½ Å in mass-weighted distance, and give 1.45 eV to phonons, so the emission peaks at 1.67 eV. Of that relaxation, 0.43 eV is the correction for the cell's size, mostly for the ions' polarisation beyond it. The motion and its forces are only those within the cell. By the forces that set off that motion, the phonons' mean energy is 103 meV, and so the Huang–Rhys factor is 14. That makes the band 0.91 eV wide at half its height in the cold, and 0.93 eV at 300 K. The two states' parabolas cross 0.48 eV up, which is the classical barrier to capture without light. Any error in DD-RSH-CAM's gap passes into these energies. This capture is at the level (+3/+2), 1.19 eV above the valence-band top and 3.13 eV below the conduction-band bottom. That isn't among the levels above, since the state at a charge of +2 misses being stable by 0.02 eV where it comes nearest. In that state, it has 6 O at 2.01 to 2.90 Å, where Ba had 12 O at 2.77 to 2.95 Å (of which 6 O are now 3.17 to 3.82 Å away), and lies 0.9 Å off the site, and one O atom has moved 1.4 Å towards the defect's site, and two O have formed a bond of 1.44 Å.", "In the study in r²SCAN, but for the move of the valence-band top to HSE06's, the last hole at a charge of +4 and +3 is bound hardly more deeply, if at all, than one that traps itself in the perfect crystal, which gains perhaps 0.20 eV with its self-interaction avoided. So it may belong or pass to the host, and those charges may not be stable.", "The search can miss holes that are trapped on separate anions, and the hybrid was given a further start for them only where its notes say so, on one choice of atoms. So a state with several holes may lie lower than any here, by some tenths of an eV or more, which would move or add levels on the valence band's side.", "At a charge of +4 or +3, some of the holes are in a bond between the host's own O atoms. In DD-RSH-CAM the lowest such bond that we found in the perfect crystal, calculated likewise, has its own level (+2/0) 1.06 eV above the valence-band top. To move two of the defect's holes into one far away would cost 0.59 eV at +3."]}, "run_times": ["HSE06 single point, with a search for lower states, in our DFT code (60 atoms): 20 s on one H200.", "HSE06 relaxation, with a search for lower states, in our DFT code (60 atoms): 17 s on one H200.", "HSE06 band edges of the host in our DFT code (5 atoms): 8 s on 16 vCPUs (AMD EPYC).", "HSE06 relaxation of the host's own cell in our DFT code (5 atoms): 14 s on 8 vCPUs (AMD EPYC).", "HSE06 band edges of the host in our DFT code (5 atoms): 40 s on 8 vCPUs (Intel Xeon).", "HSE06 relaxation, with a search for lower states, in our DFT code, 9 runs (60 atoms): 429 to 3,096 s each on 8 vCPUs (AMD EPYC, Intel Xeon).", "DD-RSH-CAM single point, with a search for lower states, in our DFT code (60 atoms): 43 s on one H200.", "DD-RSH-CAM relaxation, with a search for lower states, in our DFT code (60 atoms): 17 s on one H200.", "DD-RSH-CAM band edges of the host in our DFT code (5 atoms): 9 s on 16 vCPUs (AMD EPYC).", "DD-RSH-CAM relaxation of the host's own cell in our DFT code (5 atoms): 21 s on 8 vCPUs (AMD EPYC).", "DD-RSH-CAM band edges of the host in our DFT code (5 atoms): 21 s on 8 vCPUs (AMD EPYC).", "DD-RSH-CAM relaxation, with a search for lower states, in our DFT code, 8 runs (60 atoms): 664 to 12,019 s each on 8 vCPUs (AMD EPYC, Intel Xeon).", "HSE06 single point, with a search for lower states, in our DFT code (60 atoms): 1,465 s on 8 vCPUs (Intel Xeon).", "DD-RSH-CAM single point, with a search for lower states, in our DFT code (60 atoms): 129 s on 8 vCPUs (AMD EPYC).", "HSE06 single point of a reference in our DFT code, 2 runs (1 to 2 atoms): 19 to 28 s each on 8 vCPUs (AMD EPYC).", "r²SCAN single point, with a search for lower states, in our DFT code, 4 runs (60 atoms): 31 to 112 s each on 8 vCPUs (AMD EPYC, Intel Xeon).", "r²SCAN single point of a reference in our DFT code, 2 runs (1 to 2 atoms): 2 to 6 s each on 8 vCPUs (AMD EPYC)."]}